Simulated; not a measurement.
{"title": "Surface group's replacement, on amorphous InGaZnO₄ with 6.9 OH per nm²: aniline replaces a surface OH with NHPh, releasing H₂O", "sort": "surface group's replacement", "process": "Steps of this sort occur in a surface's treatment before or during atomic layer deposition. These molecules and this surface are one of many combinations that were calculated for comparison, and need not be a working process.", "equation": "OH* + aniline → NHPh* + H₂O", "notation": "A star marks what is bound to the surface.", "surface": "amorphous InGaZnO₄ with 6.9 OH per nm²", "molecules": ["aniline", "H₂O, water"], "series": [{"series": "on several surfaces: aniline replaces a surface OH with NHPh, releasing H₂O", "what_changes": "the surface", "here": "amorphous InGaZnO₄ with 6.9 OH per nm²"}, {"series": "on amorphous InGaZnO₄ with 6.9 OH per nm²: HY replaces a surface OH with Y, releasing H₂O", "what_changes": "the molecule HY", "here": "aniline"}], "method": {"slab": "The slab was cut from a glass that the learned potential PET-MAD-S 1.6 quenched from the melt, and that r²SCAN+rVV10 relaxed to zero stress. Its lower part is held, and carries three split water molecules. That potential placed the water, and annealed the slab, and r²SCAN+rVV10 then chose among several forms. This is one patch of 1.2 nm² of one glass, whose sites differ from each other and from other patches'. For this record DFT relaxed all but the 49 held atoms of the slab's 105 (Ga₁₂In₁₂Zn₁₂H₁₄O₅₅), in a periodic cell of 10.83 by 10.76 Å at 88° (1.16 nm²) that is 30 Å high. Any DFT that went into making the slab beforehand, as for its lattice constants, was done in our DFT code, another plane-wave PAW code.", "dft": "Plane-wave PAW DFT in VASP 6.6.1, with a cutoff of 500 eV, the Γ point alone, Gaussian smearing of 0.01 eV and a dipole correction. Each gas is one molecule in a box, at the same cutoff. The PAW datasets are VASP's C_GW_new, Ga_d, H_GW, In_d, N_GW_new, O_GW_new and Zn_GW, whose projectors are applied in real space on slabs. Structures were converged on r²SCAN+rVV10's own forces, to 0.03 eV/Å unless a doubt says otherwise, by our optimiser, in which a learned potential only chooses the next point. Each energy is then a single point from a fresh start, with its total moment held at a whole number. Where a closed shell on a slab had orbitals that polarise easily, or a narrow gap, a start with opposed moments was tried too, and a triplet if that won, if the gap was narrow or, in r²SCAN+rVV10, if one atom had filled and empty levels close together. A molecule with a small gap was tried at other total moments. Other methods began from r²SCAN+rVV10's moments, and on a slab kept an open shell's total. The lowest state is given, and that search can miss a lower one. The values in HSE06-D3(BJ), rev-vdW-DF2 and RPBE are such single points on r²SCAN+rVV10's structures, and not those methods' own minima or saddles. RPBE has no dispersion term, so can put a state that dispersion binds, as it does a large adsorbed molecule, far too high. The values on a finer k-mesh are single points on the same structures. Short launches in RPBE start each run, seed its spins, and print the charges of r²SCAN+rVV10's orbitals, which they then hold still. Their energies and forces, of which VASP can warn, aren't used.", "search": "Paths were searched with the potential PET-MAD (PET-MAD-S 1.6, learned from r²SCAN without spin), with D3(BJ) added. From 6 choices of reacting atoms it relaxed 224 poses with the bonds half made, tried to climb from 33 of them to saddles, and drove the bonds from 20 other starts, and found 23 paths, repeats included. The choices were of these sorts: in place of an OH bonded to one Ga, with the molecule's hydrogen going straight to the OH; in place of an OH bonded to one Ga, with the molecule's proton passed on by an OH bonded to one Ga; at a Ga atom bonded to four O, beside an OH bonded to one Ga, with the molecule's hydrogen going straight to the OH; at a Zn atom bonded to four O, beside an OH bonded to one Ga, with the molecule's hydrogen going straight to the OH. A second learned potential made 171 further searches for saddles and relaxed 200 poses of the adsorbed gas. The path that is given began as the second potential's proposal. 8 of the lowest paths were then tried in DFT. The record gives one that runs downhill from the gas if there is one, and otherwise the lowest, preferring those without side reactions. Each saddle has a negative curvature in DFT, and was followed down on both sides. A lower path, or another reaction altogether, may exist. Any barrier between the gas and the path's start wasn't searched for in DFT.", "zero_point_terms": "They are harmonic, from the vibrations of 20 atoms at and around the reacting bonds, with all the others held. Each is for r²SCAN+rVV10's own states, and needn't suit a method whose value is between others. DFT's are from central differences of 0.03 Å, which soften the turning of an X–H, so that a free H₂'s or HF's reads up to about 200i cm⁻¹. "}, "known_errors": ["This sort of step hasn't been checked against measurements. Where 17 of our saddles' energies from the gas were set against experiments, mostly for small molecules on silicon and metals, r²SCAN+rVV10 was off by 0.38 eV on average (70% of their mean size), and too low in 16. On the same structures the error was 0.30 eV (55%) in rev-vdW-DF2, 0.28 eV (51%) in RPBE. These checks, and any counts of repeated searches, are from calculations in our DFT code, another code. On our DFT code's structures for 81 cases, VASP's barriers and energies differed from that code's by a mean 0.016 eV in r²SCAN+rVV10 (1.4% of their mean size), by 0.009 eV or less in HSE06-D3(BJ) and RPBE (under 1%), and by 0.031 eV in rev-vdW-DF2 (3%). In the 38 quickest of 64 cases that were repeated whole, r²SCAN+rVV10's values differed by a median 0.013 eV (1%). But three of those searches ended with another path or site, and had values up to fourfold, or 1.5 eV, apart.", "In 97 random steps of this kind, searched with one potential, a second search with twice the tries found a path more than 0.1 eV lower, or one with no barrier, in 16, where barriers averaged 0.9 eV. Three slower ones hadn't ended, and neither search can find a mechanism that wasn't among its routes.", "In our DFT code, a finer k-mesh moved barriers and reaction energies by under 0.01 eV on average (under 1%), and by 0.17 eV at most.", "Energies are electronic ones, extrapolated to no smearing, with no zero-point, thermal or entropy terms and no spin–orbit coupling. They hold for this slab and coverage, and the slab's size wasn't varied for this case."], "doubts": ["Some of these results are doubtful; see the notes after them."], "reacting_bonds": {"site_and_mechanism": "in place of an OH bonded to one Ga, with the molecule's hydrogen going straight to the OH", "bonds_to_form": ["H113–O97", "Ga83–N106"], "bonds_to_break": ["N106–H113"], "bonds_free_to_break_or_stay": ["Ga83–O97"]}, "outcome": "Two saddles were found on the path. The path's largest rise is from the adsorbed complex to the products apart.", "values": [{"quantity": "barrier", "definition": "The energy of saddle 1 less that of the adsorbed complex. It's the path's largest rise from a minimum to a later saddle. The path itself starts 0.58 eV above the latter, and no barrier between those two was calculated. In RPBE, another of the path's saddles or minima gives a larger value, which is the one given.", "eV": {"r²SCAN+rVV10": 0.74, "HSE06-D3(BJ)": 0.68, "rev-vdW-DF2": 0.57, "RPBE": 0.67, "r²SCAN+rVV10 on a finer k-mesh": 0.73}, "agreement": "The slab's 3 methods with dispersion span 0.17 eV, or 23% of r²SCAN+rVV10's value.", "zero_point_term_to_add_eV": {"r²SCAN+rVV10": -0.04}}, {"quantity": "saddle's energy from the gas", "definition": "The energy of saddle 1 less that of the reactants apart. It's negative where the saddle lies below the gas's level. In RPBE, another of the path's saddles or minima gives a larger value, which is the one given.", "eV": {"r²SCAN+rVV10": -0.58, "HSE06-D3(BJ)": -0.53, "rev-vdW-DF2": -0.47, "RPBE": 0.98, "r²SCAN+rVV10 on a finer k-mesh": -0.58}, "agreement": "The slab's 3 methods with dispersion agree on the sign, and span 0.11 eV, or 19% of r²SCAN+rVV10's value. RPBE, without dispersion, has the opposite sign to r²SCAN+rVV10.", "zero_point_term_to_add_eV": {"r²SCAN+rVV10": 0.05}}, {"quantity": "reverse barrier", "definition": "The energy of saddle 1 less that of the path's end. It's the largest such rise on the way back from the path's end. In RPBE, another of the path's saddles or minima gives a larger value, which is the one given.", "eV": {"r²SCAN+rVV10": 0.32, "HSE06-D3(BJ)": 0.29, "rev-vdW-DF2": 0.13, "RPBE": 0.09, "r²SCAN+rVV10 on a finer k-mesh": 0.31}, "agreement": "The slab's 3 methods with dispersion span 0.19 eV, or 59% of r²SCAN+rVV10's value.", "zero_point_term_to_add_eV": {"r²SCAN+rVV10": -0.02}}, {"quantity": "largest rise", "definition": "Each method's own largest rise from one state to a later one, between the reactants and the products, among the states that it calculated. In r²SCAN+rVV10 it's from the adsorbed complex to the products apart.", "eV": {"r²SCAN+rVV10": 1.54, "HSE06-D3(BJ)": 1.33, "rev-vdW-DF2": 1.37, "RPBE": 1.1, "r²SCAN+rVV10 on a finer k-mesh": 1.54}, "agreement": "The slab's 3 methods with dispersion span 0.21 eV, or 14% of r²SCAN+rVV10's value.", "zero_point_term_to_add_eV": {"r²SCAN+rVV10": -0.14}}, {"quantity": "adsorption energy", "definition": "The energy of the adsorbed complex less that of the reactants apart. It's negative where the gas binds, before it reacts. Places near the reacting sites were searched, and DFT also began from the lowest pose of a separate search over the whole face.", "eV": {"r²SCAN+rVV10": -1.32, "HSE06-D3(BJ)": -1.21, "rev-vdW-DF2": -1.04, "RPBE": 0.31, "r²SCAN+rVV10 on a finer k-mesh": -1.31}, "agreement": "The slab's 3 methods with dispersion agree on the sign, and span 0.28 eV, or 21% of r²SCAN+rVV10's value. RPBE, without dispersion, has the opposite sign to r²SCAN+rVV10.", "zero_point_term_to_add_eV": {"r²SCAN+rVV10": 0.08}}, {"quantity": "reaction energy", "definition": "The energy of the products apart less that of the reactants apart. It's negative where the step releases energy. The surface after was relaxed from this path's end, and may not be in its lowest form.", "eV": {"r²SCAN+rVV10": 0.23, "HSE06-D3(BJ)": 0.12, "rev-vdW-DF2": 0.33, "RPBE": 1.1, "r²SCAN+rVV10 on a finer k-mesh": 0.24}, "agreement": "The slab's 3 methods with dispersion agree on the sign, and span 0.21 eV, or 91% of r²SCAN+rVV10's value. RPBE, without dispersion, has the same sign as r²SCAN+rVV10.", "zero_point_term_to_add_eV": {"r²SCAN+rVV10": -0.05}}, {"quantity": "reaction energy to the lowest product found", "definition": "The same equation's energy, to the lowest product of a separate search over sites and conformers, which a learned potential proposed and DFT relaxed. No path to that product was calculated. This case's series take this value. Its route or site, before it relaxed: in place of an OH bonded to one Ga, with the molecule's hydrogen going straight to the OH. In it Ga81 is bonded to O67, N106, O79 and O69; N106 is bonded to H114, C107 and Ga81.", "eV": {"r²SCAN+rVV10": -0.33, "HSE06-D3(BJ)": -0.47, "rev-vdW-DF2": -0.28, "RPBE": 0.36, "r²SCAN+rVV10 on a finer k-mesh": -0.33}, "agreement": "The slab's 3 methods with dispersion agree on the sign, and span 0.19 eV, or 58% of r²SCAN+rVV10's value. RPBE, without dispersion, has the opposite sign to r²SCAN+rVV10."}, {"quantity": "reaction energy before anything leaves", "definition": "The energy of the path's end less that of the reactants apart.", "eV": {"r²SCAN+rVV10": -0.9, "HSE06-D3(BJ)": -0.82, "rev-vdW-DF2": -0.6, "RPBE": 0.89, "r²SCAN+rVV10 on a finer k-mesh": -0.88}, "agreement": "The slab's 3 methods with dispersion agree on the sign, and span 0.30 eV, or 33% of r²SCAN+rVV10's value. RPBE, without dispersion, has the opposite sign to r²SCAN+rVV10.", "zero_point_term_to_add_eV": {"r²SCAN+rVV10": 0.07}}, {"quantity": "desorption energy of what leaves", "definition": "The energy of the products apart less that of the path's end. It includes the surface's relaxation afterwards, and no barrier to it was searched for.", "eV": {"r²SCAN+rVV10": 1.12, "HSE06-D3(BJ)": 0.94, "rev-vdW-DF2": 0.93, "RPBE": 0.21, "r²SCAN+rVV10 on a finer k-mesh": 1.12}, "agreement": "The slab's 3 methods with dispersion agree on the sign, and span 0.19 eV, or 17% of r²SCAN+rVV10's value. RPBE, without dispersion, has the same sign as r²SCAN+rVV10.", "zero_point_term_to_add_eV": {"r²SCAN+rVV10": -0.12}}], "rate_constants": {"about": "log₁₀ of rates in s⁻¹ over one saddle at one site, by harmonic transition-state theory. Each takes its method's energies, and r²SCAN+rVV10's quantum vibrations of the atoms that the zero-point terms cover, with those under 50 cm⁻¹ raised to that. The spread is that of the methods with dispersion. It isn't the whole error, since tunnelling, other paths, anharmonic motion and the other atoms' entropy are left out. None is given where a barrier is too low for the theory, or from a molecule that the method binds by under 3kT. They haven't been checked against measurements, and aren't rates of growth or etching.", "tables": [{"of": "From the gas over saddle 1. It's for a free site and an ideal gas at 1 Torr, and holds while adsorbed molecules mostly desorb again. None is given where they would mostly fill the site. In RPBE another saddle or minimum gives a larger rise, so there the step is probably slower. The products lie above this saddle, so the whole step can be far slower.", "rates": [{"celsius": 200, "log10_per_second": {"r²SCAN+rVV10": null, "HSE06-D3(BJ)": null, "rev-vdW-DF2": 4.2, "RPBE": -4.7}}, {"celsius": 300, "log10_per_second": {"r²SCAN+rVV10": 4.4, "HSE06-D3(BJ)": 4.0, "rev-vdW-DF2": 3.5, "RPBE": -3.9}, "spread_in_decades": 0.9}, {"celsius": 400, "log10_per_second": {"r²SCAN+rVV10": 3.8, "HSE06-D3(BJ)": 3.5, "rev-vdW-DF2": 3.0, "RPBE": -3.3}, "spread_in_decades": 0.8}]}, {"of": "From the adsorbed complex over saddle 1. The molecule can desorb instead, so this doesn't rank gases by how readily they react. In RPBE another saddle or minimum gives a larger rise, so there the step is probably slower. The products lie above this saddle, so the whole step can be far slower.", "rates": [{"celsius": 100, "log10_per_second": {"r²SCAN+rVV10": 3.3, "HSE06-D3(BJ)": 4.1, "rev-vdW-DF2": 5.6, "RPBE": null}, "spread_in_decades": 2.3}, {"celsius": 200, "log10_per_second": {"r²SCAN+rVV10": 5.4, "HSE06-D3(BJ)": 6.0, "rev-vdW-DF2": 7.2, "RPBE": null}, "spread_in_decades": 1.8}, {"celsius": 300, "log10_per_second": {"r²SCAN+rVV10": 6.7, "HSE06-D3(BJ)": 7.3, "rev-vdW-DF2": 8.2, "RPBE": null}, "spread_in_decades": 1.5}, {"celsius": 400, "log10_per_second": {"r²SCAN+rVV10": 7.7, "HSE06-D3(BJ)": 8.1, "rev-vdW-DF2": 9.0, "RPBE": null}, "spread_in_decades": 1.3}]}, {"of": "Backwards from the path's end over saddle 1. The molecule can desorb instead, so this doesn't rank gases by how readily they react. In RPBE another saddle or minimum gives a larger rise, so there the step is probably slower.", "rates": [{"celsius": 100, "log10_per_second": {"r²SCAN+rVV10": 9.2, "HSE06-D3(BJ)": 9.6, "rev-vdW-DF2": 11.8, "RPBE": null}, "spread_in_decades": 2.6}, {"celsius": 200, "log10_per_second": {"r²SCAN+rVV10": 10.2, "HSE06-D3(BJ)": 10.5, "rev-vdW-DF2": null, "RPBE": null}}, {"celsius": 300, "log10_per_second": {"r²SCAN+rVV10": 10.9, "HSE06-D3(BJ)": 11.1, "rev-vdW-DF2": null, "RPBE": null}}, {"celsius": 400, "log10_per_second": {"r²SCAN+rVV10": 11.3, "HSE06-D3(BJ)": 11.5, "rev-vdW-DF2": null, "RPBE": null}}]}]}, "notes": ["Where two minima follow each other on the path, the saddle between them wasn't located. They can differ in conformation or in bonding.", "HSE06-D3(BJ)'s exact exchange is on VASP's coarser grid (PRECFOCK = Fast). "], "states": {"about": "All of these are r²SCAN+rVV10's, unless a key names another method. An atom's number is its place in the cell, and a bonded neighbour is any atom within about 1.3 times the sum of the covalent radii, which at a saddle can be a mere contact. Energies count from the surface before the step, with any arriving gas far away. An imaginary wavenumber is from DFT's curvature along a direction that the optimiser's model gave, so its size is roughly a lower limit. Stiff vibrations are the harmonic ones above 1300 cm⁻¹, of the atoms around the reacting bonds alone. A slab's gap and edges are those of the whole thin slab at its k-points, surface states and underside included, so they aren't the material's own. Where a molecule has no bound empty level, its LUMO is a state of its box. The dipole is the whole cell's, and is positive where its positive end is on top. Bader's charges are from VASP's smooth valence density, in basins that critic2 found, and in tests lay up to 0.23 e from those of our DFT code (about 6% of Si's, and 10% of H's). Bader's charges are left out where their basins were doubtful, and on a slab with covalent bonds between like atoms, where their signs can mislead. Hirshfeld's are on another scale, and are usually several times smaller. ", "in_order": [{"state": "the surface before the step", "is": "a minimum", "lengths_Å": {"Ga83–O97": 1.82}, "stiff_vibrations_per_cm": [3820], "bonded_neighbours_Å": {"Ga83": "O97 1.82, O71 1.84, O67 1.85, O78 1.86", "O97": "H98 0.96, Ga83 1.82"}, "bader_charges_e": {"Ga83": 1.88, "O97": -1.31}, "hirshfeld_charges_e": {"Ga83": 0.47, "O97": -0.35}, "gap_eV": {"r²SCAN+rVV10": 1.87, "HSE06-D3(BJ)": 3.0}, "band_edges_from_the_vacuum_eV": {"r²SCAN+rVV10": {"highest_filled": -5.87, "lowest_empty": -4.0}, "HSE06-D3(BJ)": {"highest_filled": -6.69, "lowest_empty": -3.68}}, "dipole_e_Å": -0.35}, {"state": "the arriving gas", "is": "a molecule of C₆H₇N", "lengths_Å": {"N106–H113": 1.01}, "bonded_neighbours_Å": {"N106": "H114 1.01, H113 1.01, C107 1.39", "H113": "N106 1.01"}, "hirshfeld_charges_e": {"N106": -0.19, "H113": 0.12}, "homo_lumo_gap_eV": {"r²SCAN+rVV10": 4.28, "HSE06-D3(BJ)": 5.05}}, {"state": "the adsorbed complex", "is": "a minimum off the path, the lowest that was found with the gas whole, which may lie at another site", "energy_eV": -1.32, "lengths_Å": {"N106–H113": 1.03, "N106–Ga70": 2.26, "H113–O66": 1.96}, "bonded_neighbours_Å": {"O66": "H102 0.97, Ga81 1.81", "Ga70": "O79 1.85, O77 1.89, O74 1.91, O56 1.97, N106 2.26", "N106": "H114 1.02, H113 1.03, C107 1.43, Ga70 2.26", "H113": "N106 1.03"}, "hirshfeld_charges_e": {"O66": -0.33, "Ga70": 0.47, "N106": -0.13, "H113": 0.1}, "gap_eV": {"r²SCAN+rVV10": 1.93, "HSE06-D3(BJ)": 3.06}, "dipole_e_Å": 0.0, "other_bonds_since_the_reactants": "Ga70–N106 formed"}, {"state": "the path's start", "is": "a minimum", "energy_eV": -0.74, "lengths_Å": {"H113–O97": 2.02, "Ga83–N106": 3.7, "N106–H113": 1.02, "Ga83–O97": 1.84}}, {"state": "saddle 1", "is": "a saddle", "energy_eV": -0.58, "lengths_Å": {"H113–O97": 2.07, "Ga83–N106": 2.8, "N106–H113": 1.01, "Ga83–O97": 1.86}, "angles_deg": {"N106–H113–O97": 119, "Ga83–O97–H113": 92, "H113–N106–Ga83": 81, "O97–Ga83–N106": 67}, "bonded_neighbours_Å": {"Ga83": "O67 1.85, O97 1.86, O71 1.87, O78 1.87", "O97": "H98 0.97, Ga83 1.86", "N106": "H113 1.01, H114 1.01, C107 1.38", "H113": "N106 1.01"}, "hirshfeld_charges_e": {"Ga83": 0.49, "O97": -0.33, "N106": -0.17, "H113": 0.11}, "gap_eV": {"r²SCAN+rVV10": 1.27, "HSE06-D3(BJ)": 2.02}, "dipole_e_Å": -0.35}, {"state": "intermediate 1", "is": "a minimum", "energy_eV": -0.77, "lengths_Å": {"H113–O97": 2.08, "Ga83–N106": 2.14, "N106–H113": 1.02, "Ga83–O97": 1.97}, "other_bonds_since_the_reactants": "Zn60–O97 formed"}, {"state": "intermediate 2", "is": "a minimum", "energy_eV": -0.77, "lengths_Å": {"H113–O97": 1.57, "Ga83–N106": 1.99, "N106–H113": 1.08, "Ga83–O97": 3.1}, "other_bonds_since_the_reactants": "Zn60–O97, O61–Zn73 and Zn75–O97 formed, and Zn60–O61 and O67–Zn73 parted"}, {"state": "saddle 2", "is": "a saddle", "energy_eV": -0.73, "lengths_Å": {"H113–O97": 1.28, "Ga83–N106": 1.96, "N106–H113": 1.23, "Ga83–O97": 3.08}, "angles_deg": {"N106–H113–O97": 166, "Ga83–O97–H113": 46, "H113–N106–Ga83": 93, "O97–Ga83–N106": 54}, "imaginary_wavenumber_per_cm": 622, "bonded_neighbours_Å": {"Ga83": "O71 1.81, O78 1.83, O67 1.84, N106 1.96", "O97": "H98 0.98, Zn60 2.10, Zn75 2.23", "N106": "H114 1.02, H113 1.23, C107 1.42, Ga83 1.96", "H113": "N106 1.23"}, "hirshfeld_charges_e": {"Ga83": 0.47, "O97": -0.27, "N106": -0.16, "H113": 0.08}, "gap_eV": {"r²SCAN+rVV10": 1.92, "HSE06-D3(BJ)": 3.09}, "dipole_e_Å": 0.08, "other_bonds_since_the_reactants": "Ga58–O67, Zn60–O97, O61–Zn73 and Zn75–O97 formed, and Zn60–O61 and O67–Zn73 parted"}, {"state": "the path's end", "is": "a minimum", "energy_eV": -0.9, "lengths_Å": {"H113–O97": 1.0, "Ga83–N106": 1.9, "N106–H113": 1.8, "Ga83–O97": 3.08}, "bonded_neighbours_Å": {"Ga83": "O71 1.83, O78 1.85, O67 1.86, N106 1.90", "O97": "H98 1.00, H113 1.00, Zn60 2.21", "N106": "H114 1.02, C107 1.40, Ga83 1.90", "H113": "O97 1.00"}, "hirshfeld_charges_e": {"Ga83": 0.46, "O97": -0.22, "N106": -0.23, "H113": 0.11}, "gap_eV": {"r²SCAN+rVV10": 1.66, "HSE06-D3(BJ)": 2.43}, "dipole_e_Å": -0.08, "other_bonds_since_the_reactants": "Ga58–O67, Zn60–O97 and O61–Zn73 formed, and Zn60–O61 and O67–Zn73 parted"}, {"state": "the surface after the step", "is": "a minimum", "lengths_Å": {"Ga83–N106": 1.87}, "bonded_neighbours_Å": {"Ga83": "O71 1.83, O78 1.86, O67 1.88, N106 1.87", "N106": "H114 1.02, C107 1.39, Ga83 1.87"}, "hirshfeld_charges_e": {"Ga83": 0.46, "N106": -0.26}, "gap_eV": {"r²SCAN+rVV10": 1.15, "HSE06-D3(BJ)": 1.91}, "band_edges_from_the_vacuum_eV": {"r²SCAN+rVV10": {"highest_filled": -4.95, "lowest_empty": -3.79}, "HSE06-D3(BJ)": {"highest_filled": -5.37, "lowest_empty": -3.46}}, "dipole_e_Å": -0.21, "other_bonds_since_the_reactants": "Ga58–O67 and O61–Zn73 formed, and Zn60–O61 and O67–Zn73 parted"}, {"state": "the leaving gas", "is": "a molecule of H₂O", "lengths_Å": {"H113–O97": 0.96}, "stiff_vibrations_per_cm": [1634, 3778, 3881], "bonded_neighbours_Å": {"O97": "H98 0.96, H113 0.96", "H113": "O97 0.96"}, "bader_charges_e": {"O97": -1.23, "H113": 0.61}, "hirshfeld_charges_e": {"O97": -0.31, "H113": 0.15}, "homo_lumo_gap_eV": {"r²SCAN+rVV10": 7.2, "HSE06-D3(BJ)": 7.96}}]}, "structures": {"about": "Positions in Å of the reacting groups and the atoms that hold them, with the vacuum along +z. The slab is periodic in its plane, so two bonded atoms may be printed a cell apart. The minima and saddles are r²SCAN+rVV10's.", "the path's start": "Zn60 4.10 8.62 14.18; O67 8.22 8.05 16.05; O71 7.77 10.77 15.05; Zn75 1.87 10.28 15.22; O78 6.02 8.42 14.25; Ga83 6.90 9.26 15.66; O97 5.50 9.65 16.78; H98 5.37 10.60 16.86; N106 6.43 8.18 19.17; C107 7.53 8.87 19.60; C108 7.51 10.28 19.67; C109 8.59 10.98 20.18; C110 9.74 10.31 20.62; C111 9.77 8.92 20.53; C112 8.69 8.21 20.03; H113 5.83 8.68 18.51; H114 6.59 7.21 18.90; H115 6.62 10.81 19.34; H116 8.55 12.06 20.23; H117 10.58 10.86 21.01; H118 10.65 8.38 20.86; H119 8.72 7.12 19.98", "saddle 1": "Zn60 4.10 8.62 14.21; O67 8.22 8.09 15.94; O71 7.81 10.76 15.00; Zn75 1.86 10.29 15.18; O78 6.01 8.36 14.26; Ga83 6.85 9.29 15.65; O97 5.28 10.02 16.33; H98 5.09 10.87 15.89; N106 6.35 8.50 18.28; C107 7.22 9.23 19.07; C108 7.09 10.62 19.19; C109 8.00 11.35 19.94; C110 9.06 10.72 20.58; C111 9.20 9.34 20.46; C112 8.30 8.59 19.72; H113 5.46 8.95 18.08; H114 6.35 7.49 18.39; H115 6.26 11.11 18.68; H116 7.87 12.42 20.03; H117 9.77 11.30 21.17; H118 10.03 8.83 20.95; H119 8.41 7.52 19.63", "saddle 2": "Zn60 4.15 8.84 14.05; O67 8.25 7.81 15.05; O71 7.85 10.86 15.02; Zn75 2.01 10.36 15.33; O78 6.02 8.62 14.05; Ga83 7.13 9.24 15.37; O97 4.20 10.12 15.72; H98 4.49 10.95 15.28; N106 6.15 9.32 17.06; C107 6.69 10.19 18.05; C108 6.68 11.57 17.85; C109 7.26 12.41 18.78; C110 7.85 11.90 19.93; C111 7.85 10.53 20.14; C112 7.28 9.67 19.21; H113 5.11 9.74 16.53; H114 6.09 8.36 17.41; H115 6.24 11.98 16.95; H116 7.24 13.48 18.60; H117 8.31 12.57 20.66; H118 8.31 10.11 21.04; H119 7.29 8.59 19.36", "the path's end": "Zn60 4.19 8.85 13.99; O67 8.24 7.79 15.02; O71 7.90 10.82 14.95; Zn75 1.94 10.37 15.28; O78 6.03 8.61 14.10; Ga83 7.14 9.24 15.44; O97 4.25 10.30 15.66; H98 4.55 11.12 15.17; N106 6.36 9.37 17.17; C107 6.93 10.25 18.10; C108 7.00 11.63 17.81; C109 7.58 12.51 18.71; C110 8.10 12.05 19.92; C111 8.02 10.70 20.22; C112 7.44 9.80 19.32; H113 4.91 10.07 16.38; H114 6.32 8.42 17.56; H115 6.60 12.01 16.88; H116 7.63 13.56 18.46; H117 8.56 12.74 20.62; H118 8.41 10.32 21.16; H119 7.39 8.74 19.55"}, "notes_on_the_results": {"doubts": ["The path's start lies 0.58 eV above the adsorbed complex. No path up to it was converged, so a higher saddle may lie there. Or a much easier way may start from that complex.", "By the surface after the step, O61–Zn73 formed too. The equation doesn't show that, and the energies include it.", "In the adsorbed complex, from which the barrier counts, the gas is bonded to Ga70 and not to the reacting site. It binds there by 1.32 eV in r²SCAN+rVV10, so much of that value may be its release, and not the reaction's own barrier.", "This path's product lies 0.6 eV above the lowest that was found in r²SCAN+rVV10, so the rise to it is this path's alone, and the step's may be far lower."]}, "run_times": ["search for the step's paths with the learned potential PET-MAD and D3(BJ) (119 atoms): 3,582 s on 16 vCPUs (Intel Xeon).", "first guesses at the step's saddles with the learned potential PET-MAD and D3(BJ) (119 atoms): 675 s on 16 vCPUs (AMD EPYC).", "searches for saddles and their ends with a learned potential, and not DFT, 3 runs (119 atoms): 31 to 502 s each on one shared H100.", "turning groups about their bonds, with no energies: 3 s on 4 vCPUs (AMD EPYC).", "relaxations with a learned potential, and not DFT, 2 runs (116 to 119 atoms): 38 to 40 s each on one shared H100.", "checks of the proposed structures with the learned potential PET-MAD and D3(BJ), 2 runs (119 atoms): 49 to 333 s each on 8 vCPUs (AMD EPYC, Intel Xeon).", "r²SCAN+rVV10 relaxation in VASP, with the learned potential PET-MAD choosing the steps, 14 runs (105 to 119 atoms): 792 to 2,868 s each on 32 vCPUs (AMD EPYC, Intel Xeon).", "r²SCAN+rVV10 single point in VASP, after a rough start in RPBE, 26 runs (105 to 119 atoms): 514 to 3,796 s each on 32 vCPUs (AMD EPYC, Intel Xeon).", "r²SCAN+rVV10 relaxation of a molecule in VASP, with the learned potential PET-MAD choosing the steps, 2 runs (3 to 14 atoms): 122 to 911 s each on 8 vCPUs (AMD EPYC).", "r²SCAN+rVV10 single point of a molecule in VASP, after a rough start in RPBE, 4 runs (3 to 14 atoms): 33 to 154 s each on 8 vCPUs (AMD EPYC, Intel Xeon).", "r²SCAN+rVV10 search for saddles and their ends in VASP, with the learned potential PET-MAD choosing the steps (119 atoms): 74,169 s on 32 vCPUs (AMD EPYC).", "search for the lowest product with the learned potential PET-MAD and D3(BJ) (119 atoms): 761 s on 16 vCPUs (AMD EPYC).", "rev-vdW-DF2 single point in VASP, after a rough start in RPBE, 7 runs (105 to 119 atoms): 489 to 891 s each on 16 vCPUs (AMD EPYC, Intel Xeon).", "RPBE single point in VASP, after a rough start in RPBE, 7 runs (105 to 119 atoms): 353 to 1,267 s each on 16 vCPUs (AMD EPYC, Intel Xeon).", "HSE06-D3(BJ) single point in VASP, after a rough start in RPBE, 7 runs (105 to 119 atoms): 1,238 to 1,878 s each on 32 vCPUs (AMD EPYC, Intel Xeon).", "rev-vdW-DF2 single point of a molecule in VASP, after a rough start in RPBE, 2 runs (3 to 14 atoms): 38 to 337 s each on 8 vCPUs (AMD EPYC).", "RPBE single point of a molecule in VASP, after a rough start in RPBE, 2 runs (3 to 14 atoms): 14 to 141 s each on 8 vCPUs (AMD EPYC, Intel Xeon).", "HSE06-D3(BJ) single point of a molecule in VASP, after a rough start in RPBE, 2 runs (3 to 14 atoms): 19 to 76 s each on 8 vCPUs (AMD EPYC, Intel Xeon).", "r²SCAN+rVV10 force constants by finite differences in VASP, 6 runs (105 to 119 atoms): 8,456 to 32,345 s each on 32 vCPUs (AMD EPYC, Intel Xeon).", "r²SCAN+rVV10 force constants by finite differences in VASP, 2 runs (3 to 14 atoms): 339 to 3,487 s each on 8 vCPUs (Intel Xeon)."]}